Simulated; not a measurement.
{"formula": "Bi2NiTcO6", "space_group": "P2_1/c", "property": "relaxed structure and formation energy", "method": {"name": "r²SCAN+U (U = 2.4 eV on Ni)", "program": "dft", "known_error": "On oxides and halides with a U in our tests, it missed measured formation enthalpies by 0.03 eV per atom and volumes by 1% on average. Its competing phases and elements may have used any of our builds. Put on one zero, their energies agreed within 0.13 meV per atom in nine of ten, but about one magnetic run in fifty ended in another state."}, "notes": ["A learned potential took the relaxation's first steps, and DFT finished it. No distortion of lower symmetry was looked for, except any that an order of spins or orbitals brings, so the crystal may be unstable against one.", "The values with spin–orbit coupling rest on a further run, with no atom moved and the spins started along c. All the others leave it out. In our tests on four compounds of Pb, formation energies lay 0.12 eV per atom below measured enthalpies on average without the coupling, and 0.03 below with it.", "The hull is built from a list of measured and predicted phases of these elements, in the same method. Most of those were relaxed by a learned potential and then loosely by DFT, which in a few left the potential's cell as it was.", "The energies of the metals with a U, and of O₂, F₂ and Cl₂, each have a shift that is fitted to measured formation enthalpies.", "The density takes Tc's mass number as 98.", "A label such as O1 counts that element's sites, in the structure's order.", "Our list of phases has no other structure of this formula, so none was compared.", "Technetium has no stable isotope, so this crystal is radioactive.", "With spin–orbit coupling a gap in r²SCAN+U is usually too narrow, so it needn't be nearer the real one than the gap without.", "r²SCAN+U can choose the wrong magnetic order, or give one to a crystal that really has none."], "caution": "Some of these results are doubtful; see the notes after them.", "values": {"formation_energy_eV_per_atom": -1.444, "energy_above_hull_meV_per_atom": 32, "band_gap_eV": 1.18, "gap_is_direct": false, "least_direct_gap_eV": 2.02, "density_g_per_cm3": 9.07, "volume_Å3_per_atom": 12.27, "magnetic_order": "ferrimagnetic", "kind_of_order_is_decided_in_this_method": false, "net_moment_μB_per_formula_unit": 1.0, "formation_energy_with_spin_orbit_eV_per_atom": -1.345, "band_gap_with_spin_orbit_eV": 0.98, "dimensions_of_bonding": 3, "is_polar": false, "nearest_neighbours_Å": {"Tc–O": 2.02, "Ni–O": 2.08, "Bi–O": 2.25}, "neighbours": {"Bi": "8 O at 2.25 to 2.75 Å [1 more O at 3.29 Å]", "Ni": "6 O (2 at 2.08, 2 at 2.11 and 2 at 2.12 Å) [NiO₆ octahedron, angles 87 to 93°]", "Tc": "6 O (2 at 2.02 and 4 at 2.03 Å) [TcO₆ octahedron]", "O1": "1 Tc at 2.02 Å, 1 Ni at 2.08 Å and 2 Bi at 2.25 and 2.47 Å", "O2": "1 Tc at 2.03 Å, 1 Ni at 2.11 Å and 3 Bi (1 at 2.32, 1 at 2.64 and 1 at 2.75 Å)", "O3": "1 Tc at 2.03 Å, 1 Ni at 2.12 Å and 3 Bi (1 at 2.34, 1 at 2.69 and 1 at 2.73 Å)"}, "shortest_distances_of_other_pairs_Å": {"Bi–Ni": 3.23, "Bi–Tc": 3.24, "Bi–Bi": 3.89, "Ni–Tc": 3.91}, "lowest_mixture_of_other_formulas": [{"formula": "Bi2Tc2O7", "space_group": "Fd-3m", "share_of_atoms": 0.55, "formation_energy_eV_per_atom": -1.61, "structure_is_by_analogy": true}, {"formula": "Bi2O3", "space_group": "P2_1/c", "share_of_atoms": 0.25, "formation_energy_eV_per_atom": -1.373, "structure_is_from": "the Materials Project"}, {"formula": "NiO", "space_group": "Fm-3m", "share_of_atoms": 0.2, "formation_energy_eV_per_atom": -1.234, "structure_is_from": "the Materials Project"}], "energy_above_that_mixture_meV_per_atom": 32}, "structure": {"cell": {"a": 5.445, "b": 5.76, "c": 9.547, "beta": 124.96}, "sites": [["Bi", "4e", 0.2579, 0.0528, 0.7481], ["Ni", "2a", 0, 0, 0], ["Tc", "2d", 0.5, 0, 0.5], ["O", "4e", 0.1464, 0.0331, 0.2532], ["O", "4e", 0.2337, 0.6857, 0.0444], ["O", "4e", 0.3693, 0.201, 0.0508]], "relaxed_in": "r²SCAN+U (U = 2.4 eV on Ni)", "before_relaxation": {"source": "a calculated one from the Alexandria database", "space_group": "P2_1/c", "cell": {"a": 5.508, "b": 5.808, "c": 9.617, "beta": 124.89}, "sites": [["Bi", "4e", 0.2562, 0.0575, 0.7454], ["Ni", "2a", 0, 0, 0], ["Tc", "2d", 0.5, 0, 0.5], ["O", "4e", 0.1462, 0.0343, 0.253], ["O", "4e", 0.2312, 0.6858, 0.0426], ["O", "4e", 0.3678, 0.2035, 0.0544]]}}, "notes_on_the_results": {"notes": ["Through its 8 O, Bi shares faces with 1 Ni and 1 Tc, edges with 4 Bi, 2 Ni and 2 Tc, and corners with 6 Bi, 1 Ni and 1 Tc. Through its 6 O, Ni shares faces with 2 Bi, edges with 4 Bi, and corners with 2 Bi and 6 Tc. Through its 6 O, Tc shares faces with 2 Bi, edges with 4 Bi, and corners with 2 Bi and 6 Ni.", "The formation energy is relative to rhombohedral Bi, Ni's fitted energy, hcp Tc and O₂'s fitted energy.", "The magnetic order is undecided, since the lowest states are too close to rank with confidence.", "The gap depends on the order: in r²SCAN+U and on the same k-points, another state, with opposed spins and no net moment, has a gap that is 0.39 eV wider.", "Occupations of the d shells' natural orbitals, out of 1 for each spin, with U = 2.4 eV on Ni: Ni, majority 1.00 × 3, 0.99 × 2 and minority 1.00 × 2, 0.99, 0.15, 0.14.", "The band gap runs from the top of the valence bands at the zone-boundary point k = (0.5, 0, −1) in the majority spin to the bottom of the conduction bands at the zone-boundary point k = (0.5, 0, −1) in the other. The least direct gap within one spin lies at Γ. Here k is in the reciprocal axes of the conventional cell.", "The crystal has moments on Tc, which has no U, and in our tests on such compounds the gap in r²SCAN+U was typically a third of HSE06's."]}, "run_times": {"relaxation_and_ground_state": ["The learned potential PET-OMat, first guess at the structure, which DFT may not use (20 atoms): 11 s on 4 vCPUs (AMD EPYC).", "r²SCAN+U single point, 8 runs (20 atoms): from 7 s (36 k-points, light settings) to 22 s (48 k-points, spin-polarised, light settings) on 4 vCPUs (AMD EPYC), summing to 1.8 min.", "r²SCAN+U single point, 23 runs (spin-polarised): from 8 s (20 atoms, 36 k-points, light settings) to 80 s (40 atoms, 96 k-points) on 16 vCPUs, summing to 9.4 min.", "r²SCAN+U relaxation, 5 runs (spin-polarised): from 21 s (20 atoms, 36 k-points, 8 steps) to 55 s (40 atoms, 24 k-points, 5 steps) on 16 vCPUs (Intel Xeon), summing to 2.8 min.", "r²SCAN+U single point with band energies, 3 runs (20 atoms, spin-polarised): from 17 s (24 k-points, bands at 17 k-points) to 51 s (192 k-points, bands at 91 k-points) on 16 vCPUs (Intel Xeon), summing to 1.7 min.", "r²SCAN+U+SOC single point with band energies, 2 runs (20 atoms, 24 k-points): 35 s (with a search for the band edges over many further k-points) and 48 s (bands at 17 k-points) on 16 vCPUs (Intel Xeon).", "Together these used 4.2 vCPU-hours."]}}